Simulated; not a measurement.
{"title": "Co-reactant's ligand exchange, on α-cristobalite SiO₂(101) with 4.9 single silanols per nm²: first GaMe₃ binds at O–H and loses Me as CH₄; and in this step iPrOH replaces the grafted group's Me with OiPr, releasing CH₄", "sort": "co-reactant's ligand exchange", "process": "Steps of this sort occur in a co-reactant's half-cycle of atomic layer deposition. These molecules and this surface are one of many combinations that were calculated for comparison, and need not be a working process.", "equation": "O–GaMe₂* + iPrOH → O–GaMe(OiPr)* + CH₄", "notation": "A star marks what is bound to the surface. The atoms before a grafted atom count the surface's hydrogens that its ligands have taken, and it may be bonded to more. Me is methyl.", "surface": "α-cristobalite SiO₂(101) with 4.9 single silanols per nm², carrying the product of O–H* + GaMe₃ → O–GaMe₂* + CH₄. Its Ga atom is bonded to one O and one OH of the face's own", "molecules": ["GaMe₃, trimethylgallium (TMGa)", "iPrOH, isopropanol", "CH₄, methane"], "series": [{"series": "on α-cristobalite SiO₂(101) with 4.9 single silanols per nm²: first MMe₃ binds at O–H and loses Me as CH₄; and in this step iPrOH replaces the grafted group's Me with OiPr, releasing CH₄", "what_changes": "the central atom M", "here": "Ga"}, {"series": "on α-cristobalite SiO₂(101) with 4.9 single silanols per nm²: first GaL₃ binds at O–H and loses L as HL; and in this step iPrOH replaces the grafted group's L with OiPr, releasing HL", "what_changes": "the ligand L", "here": "Me"}, {"series": "on α-cristobalite SiO₂(101) with 4.9 single silanols per nm²: first GaMe₃ binds at O–H and loses Me as CH₄; and in this step HY replaces the grafted group's Me with Y, releasing CH₄", "what_changes": "the molecule HY", "here": "iPrOH"}], "method": {"slab": "The slab was cut from the bulk crystal, with two sheets of tetrahedra. Its lowest layers are held at the bulk's places, and their cut bonds are capped with H. Its top was annealed with the learned potential PET-MAD-S 1.6, and r²SCAN+rVV10 then chose among several forms. The cell has r²SCAN+rVV10's own lattice constants. For this record DFT relaxed all but the 40 held atoms of the slab's 120 (GaSi₃₂C₂H₂₁O₆₄), in a periodic cell of 12.86 by 12.86 Å at 99° (1.63 nm²) that is 25 Å high. Any DFT that went into making the slab beforehand, as for its lattice constants, was done in our DFT code, another plane-wave PAW code.", "dft": "Plane-wave PAW DFT in VASP 6.6.1, with a cutoff of 500 eV, the Γ point alone, Gaussian smearing of 0.01 eV and a dipole correction. Each gas is one molecule in a box, at the same cutoff. The PAW datasets are VASP's C_GW_new, Ga_d, H_GW, O_GW_new and Si, whose projectors are applied in real space on slabs. Structures were converged on r²SCAN+rVV10's own forces, to 0.03 eV/Å unless a doubt says otherwise, by our optimiser, in which a learned potential only chooses the next point. Each energy is then a single point from a fresh start, with its total moment held at a whole number. Where a closed shell on a slab had orbitals that polarise easily, or a narrow gap, a start with opposed moments was tried too, and a triplet if that won, if the gap was narrow or, in r²SCAN+rVV10, if one atom had filled and empty levels close together. A molecule with a small gap was tried at other total moments. Other methods began from r²SCAN+rVV10's moments, and on a slab kept an open shell's total. The lowest state is given, and that search can miss a lower one. The values in HSE06-D3(BJ), rev-vdW-DF2 and RPBE are such single points on r²SCAN+rVV10's structures, and not those methods' own minima or saddles. RPBE has no dispersion term, so can put a state that dispersion binds, as it does a large adsorbed molecule, far too high. Short launches in RPBE start each run, seed its spins, and print the charges of r²SCAN+rVV10's orbitals, which they then hold still. Their energies and forces, of which VASP can warn, aren't used.", "search": "Paths were searched with the potential PET-MAD (PET-MAD-S 1.6, learned from r²SCAN without spin), with D3(BJ) added. From 6 choices of reacting atoms it relaxed 224 poses with the bonds half made, tried to climb from 32 of them to saddles, and drove the bonds from 20 other starts, and found 45 paths, repeats included. The choices were of these sorts: at the grafted Ga, with the molecule's hydrogen going straight to the Me; at the grafted Ga, with the molecule's proton passed on by an OH bonded to one Si; at the grafted Ga, with the molecule's proton passed on by an OH bonded to one Ga and one Si. A second learned potential made 192 further searches for saddles and relaxed 200 poses of the adsorbed gas. The path that is given began as the second potential's proposal. 10 of the lowest paths were then tried in DFT. The record gives one that runs downhill from the gas if there is one, and otherwise the lowest, preferring those without side reactions. Each saddle has a negative curvature in DFT, and was followed down on both sides. A lower path, or another reaction altogether, may exist. Any barrier between the gas and the path's start wasn't searched for in DFT.", "clusters": "A value “on a cluster” is the slab's in HSE06-D3(BJ), plus the named method's less HSE06-D3(BJ)'s on C5H23GaO4Si2, which is cut from each structure around the reacting atoms, with H on its 7 cut bonds. A gas is its own cluster. Those runs are PySCF's, all-electron and scalar-relativistic (X2C), with density fitting and no counterpoise correction. The functionals are in x2c-TZVPPall with added diffuse functions, and the VV10 and rVV10 terms are evaluated on densities that were converged without them. Whatever the cluster leaves out, such as most of a molecule's binding by dispersion, stays the hybrid's. As a test of the cut, the change from r²SCAN+rVV10 to HSE06-D3(BJ) in the barrier differs by 0.06 eV between cluster and slab, or 5% of that value. In six other cases, ωB97M-V's values on a cluster lay a mean 0.07 eV (6%) from its values on the whole slab in our DFT code, mostly binding more, and 0.19 eV (25%) for one adsorption.", "zero_point_terms": "They are harmonic, from the vibrations of 17 atoms at and around the reacting bonds, with all the others held. Each is for r²SCAN+rVV10's own states, and needn't suit a method whose value is between others. None is given for a value whose free molecule isn't wholly among those atoms. DFT's are from central differences of 0.03 Å, which soften the turning of an X–H, so that a free H₂'s or HF's reads up to about 200i cm⁻¹. "}, "known_errors": ["This sort of step missed our check against measurements. Against 4 measured apparent activation energies, of silanes with silica's OH and of water with Al–CH₃, with zero-point terms added, r²SCAN+rVV10 was off by 0.27 eV on average (31% of their mean size), and too low in 2. On the same structures the error was 0.26 eV (30%) in HSE06-D3(BJ), 0.28 eV (33%) in rev-vdW-DF2, 0.48 eV (56%) in RPBE. Of 5 differences over 0.3 eV between those cases, r²SCAN+rVV10 had the right sign in 3, and was off by 0.45 eV (55%) on average. One reference was measured in supercritical CO₂, and one is our slope through two measured rates. No barrier of a metal precursor, or on a nitride, was checked. As a rough test of energies, one molecule's ligand exchanges in r²SCAN+rVV10 released this share of a whole cycle's measured heat, which includes the film's condensation: 72% for Al₂O₃. These checks, and any counts of repeated searches, are from calculations in our DFT code, another code. On our DFT code's structures for 81 cases, VASP's barriers and energies differed from that code's by a mean 0.016 eV in r²SCAN+rVV10 (1.4% of their mean size), by 0.009 eV or less in HSE06-D3(BJ) and RPBE (under 1%), and by 0.031 eV in rev-vdW-DF2 (3%). In the 38 quickest of 64 cases that were repeated whole, r²SCAN+rVV10's values differed by a median 0.013 eV (1%). But three of those searches ended with another path or site, and had values up to fourfold, or 1.5 eV, apart.", "In 97 random steps of this kind, searched with one potential, a second search with twice the tries found a path more than 0.1 eV lower, or one with no barrier, in 16, where barriers averaged 0.9 eV. Three slower ones hadn't ended, and neither search can find a mechanism that wasn't among its routes.", "In our DFT code, a finer k-mesh moved barriers and reaction energies by under 0.01 eV on average (under 1%), and by 0.17 eV at most.", "Energies are electronic ones, extrapolated to no smearing, with no zero-point, thermal or entropy terms and no spin–orbit coupling. They hold for this slab and coverage, and the slab's size wasn't varied for this case."], "reacting_bonds": {"site_and_mechanism": "at the grafted Ga, with the molecule's proton passed on by an OH bonded to one Ga and one Si", "bonds_to_form": ["Ga112–O124", "H132–O104", "H108–C113"], "bonds_to_break": ["O124–H132", "O104–H108", "Ga112–C113"]}, "outcome": "One saddle was found on the path.", "values": [{"quantity": "barrier", "definition": "The energy of the saddle less that of the adsorbed complex. The path itself starts 0.06 eV above the latter, and no barrier between those two was calculated.", "eV": {"r²SCAN+rVV10": 1.16, "HSE06-D3(BJ)": 1.26, "rev-vdW-DF2": 1.12, "RPBE": 1.15, "ωB97M-V on a cluster": 1.39}, "agreement": "The slab's 3 methods with dispersion span 0.14 eV, or 12% of r²SCAN+rVV10's value.", "zero_point_term_to_add_eV": {"r²SCAN+rVV10": -0.19}}, {"quantity": "saddle's energy from the gas", "definition": "The energy of the saddle less that of the reactants apart. It's negative where the saddle lies below the gas's level.", "eV": {"r²SCAN+rVV10": 0.12, "HSE06-D3(BJ)": 0.24, "rev-vdW-DF2": 0.17, "RPBE": 0.91, "ωB97M-V on a cluster": 0.42}, "agreement": "The slab's 3 methods with dispersion agree on the sign, and span 0.12 eV, or 100% of r²SCAN+rVV10's value. RPBE, without dispersion, has the same sign as r²SCAN+rVV10."}, {"quantity": "reverse barrier", "definition": "The energy of the saddle less that of the path's end.", "eV": {"r²SCAN+rVV10": 1.05, "HSE06-D3(BJ)": 1.14, "rev-vdW-DF2": 1.03, "RPBE": 1.37, "ωB97M-V on a cluster": 1.32}, "agreement": "The slab's 3 methods with dispersion span 0.11 eV, or 10% of r²SCAN+rVV10's value.", "zero_point_term_to_add_eV": {"r²SCAN+rVV10": -0.13}}, {"quantity": "adsorption energy", "definition": "The energy of the adsorbed complex less that of the reactants apart. It's negative where the gas binds, before it reacts. Only places near the reacting sites were searched.", "eV": {"r²SCAN+rVV10": -1.04, "HSE06-D3(BJ)": -1.02, "rev-vdW-DF2": -0.95, "RPBE": -0.23, "ωB97M-V on a cluster": -0.98}, "agreement": "The slab's 3 methods with dispersion agree on the sign, and span 0.09 eV, or 9% of r²SCAN+rVV10's value. RPBE, without dispersion, has the same sign as r²SCAN+rVV10."}, {"quantity": "reaction energy", "definition": "The energy of the products apart less that of the reactants apart. It's negative where the step releases energy. The surface after was relaxed from this path's end, and may not be in its lowest form.", "eV": {"r²SCAN+rVV10": -0.98, "HSE06-D3(BJ)": -0.96, "rev-vdW-DF2": -0.89, "RPBE": -0.81, "ωB97M-V on a cluster": -0.98}, "agreement": "The slab's 3 methods with dispersion agree on the sign, and span 0.09 eV, or 9% of r²SCAN+rVV10's value. RPBE, without dispersion, has the same sign as r²SCAN+rVV10."}, {"quantity": "reaction energy to the lowest product found", "definition": "The same equation's energy, to the lowest product of a separate search over sites and conformers, which a learned potential proposed and DFT relaxed. No path to that product was calculated. This case's series take this value. Its route or site, before it relaxed: at the grafted Ga, with the molecule's proton passed on by an OH bonded to one Ga and one Si. In it O104 is bonded to H132, Si81 and Ga112; Ga112 is bonded to O98, O124, C113 and O104; O124 is bonded to C122 and Ga112; H132 is bonded to O104.", "eV": {"r²SCAN+rVV10": -1.3, "HSE06-D3(BJ)": -1.23, "rev-vdW-DF2": -1.23, "RPBE": -0.9}, "agreement": "The slab's 3 methods with dispersion agree on the sign, and span 0.07 eV, or 5% of r²SCAN+rVV10's value. RPBE, without dispersion, has the same sign as r²SCAN+rVV10."}, {"quantity": "reaction energy before anything leaves", "definition": "The energy of the path's end less that of the reactants apart.", "eV": {"r²SCAN+rVV10": -0.94, "HSE06-D3(BJ)": -0.9, "rev-vdW-DF2": -0.86, "RPBE": -0.46, "ωB97M-V on a cluster": -0.9}, "agreement": "The slab's 3 methods with dispersion agree on the sign, and span 0.08 eV, or 9% of r²SCAN+rVV10's value. RPBE, without dispersion, has the same sign as r²SCAN+rVV10."}, {"quantity": "desorption energy of what leaves", "definition": "The energy of the products apart less that of the path's end. It includes the surface's relaxation afterwards, and no barrier to it was searched for.", "eV": {"r²SCAN+rVV10": -0.04, "HSE06-D3(BJ)": -0.06, "rev-vdW-DF2": -0.02, "RPBE": -0.35, "ωB97M-V on a cluster": -0.07}, "agreement": "The slab's 3 methods with dispersion agree on the sign, and span 0.04 eV. RPBE, without dispersion, has the same sign as r²SCAN+rVV10.", "zero_point_term_to_add_eV": {"r²SCAN+rVV10": -0.03}}], "rate_constants": {"about": "log₁₀ of rates in s⁻¹ over one saddle at one site, by harmonic transition-state theory. Each takes its method's energies, and r²SCAN+rVV10's quantum vibrations of the atoms that the zero-point terms cover, with those under 50 cm⁻¹ raised to that. The spread is that of the methods with dispersion. It isn't the whole error, since tunnelling, other paths, anharmonic motion and the other atoms' entropy are left out. None is given where a barrier is too low for the theory, or from a molecule that the method binds by under 3kT. They haven't been checked against measurements, and aren't rates of growth or etching.", "tables": [{"of": "From the adsorbed complex over the saddle. The molecule can desorb instead, so this doesn't rank gases by how readily they react.", "rates": [{"celsius": 100, "log10_per_second": {"r²SCAN+rVV10": -0.3, "HSE06-D3(BJ)": -1.7, "rev-vdW-DF2": 0.3, "RPBE": -0.1, "ωB97M-V on a cluster": -3.5}, "spread_in_decades": 3.8}, {"celsius": 200, "log10_per_second": {"r²SCAN+rVV10": 2.5, "HSE06-D3(BJ)": 1.4, "rev-vdW-DF2": 3.0, "RPBE": 2.6, "ωB97M-V on a cluster": 0.0}, "spread_in_decades": 3.0}, {"celsius": 300, "log10_per_second": {"r²SCAN+rVV10": 4.3, "HSE06-D3(BJ)": 3.5, "rev-vdW-DF2": 4.7, "RPBE": 4.5, "ωB97M-V on a cluster": 2.3}, "spread_in_decades": 2.4}, {"celsius": 400, "log10_per_second": {"r²SCAN+rVV10": 5.6, "HSE06-D3(BJ)": 4.9, "rev-vdW-DF2": 6.0, "RPBE": 5.7, "ωB97M-V on a cluster": 3.9}, "spread_in_decades": 2.1}]}]}, "notes": ["HSE06-D3(BJ)'s exact exchange is on VASP's coarser grid (PRECFOCK = Fast). "], "states": {"about": "All of these are r²SCAN+rVV10's, unless a key names another method. An atom's number is its place in the cell, and a bonded neighbour is any atom within about 1.3 times the sum of the covalent radii, which at a saddle can be a mere contact. Energies count from the surface before the step, with any arriving gas far away. An imaginary wavenumber is from DFT's curvature along a direction that the optimiser's model gave, so its size is roughly a lower limit. Stiff vibrations are the harmonic ones above 1300 cm⁻¹, of the atoms around the reacting bonds alone. A slab's gap and edges are those of the whole thin slab at its k-points, surface states and underside included, so they aren't the material's own. Where a molecule has no bound empty level, its LUMO is a state of its box. The dipole is the whole cell's, and is positive where its positive end is on top. Bader's charges are from VASP's smooth valence density, in basins that critic2 found, and in tests lay up to 0.23 e from those of our DFT code (about 6% of Si's, and 10% of H's). ", "in_order": [{"state": "the surface before the step", "is": "a minimum", "lengths_Å": {"H108–C113": 2.92, "O104–H108": 0.97, "Ga112–C113": 1.95}, "bonded_neighbours_Å": {"O104": "H108 0.97, Si81 1.66, Ga112 2.24", "H108": "O104 0.97", "Ga112": "O98 1.88, O104 2.24, C113 1.95, C117 1.95", "C113": "H116 1.09, H115 1.09, H114 1.09, Ga112 1.95"}, "bader_charges_e": {"O104": -1.48, "H108": 0.69, "Ga112": 1.48, "C113": -0.39}, "gap_eV": {"r²SCAN+rVV10": 5.27, "HSE06-D3(BJ)": 6.05}, "band_edges_from_the_vacuum_eV": {"r²SCAN+rVV10": {"highest_filled": -6.75, "lowest_empty": -1.49}, "HSE06-D3(BJ)": {"highest_filled": -7.37, "lowest_empty": -1.32}}, "dipole_e_Å": 0.03}, {"state": "the arriving gas", "is": "a molecule of C₃H₈O", "lengths_Å": {"O124–H132": 0.96}, "stiff_vibrations_per_cm": [1335, 1385, 2952, 3783], "bonded_neighbours_Å": {"O124": "H132 0.96, C122 1.43", "H132": "O124 0.96"}, "bader_charges_e": {"O124": -1.18, "H132": 0.61}, "homo_lumo_gap_eV": {"r²SCAN+rVV10": 6.25, "HSE06-D3(BJ)": 6.87}}, {"state": "the adsorbed complex", "is": "a minimum off the path, the lowest that was found with the gas whole, which may lie at another site", "energy_eV": -1.04, "lengths_Å": {"O124–H132": 0.97, "O124–H108": 1.52, "H132–O106": 2.04}, "bonded_neighbours_Å": {"O106": "H110 0.97, Si83 1.63", "H108": "O104 1.03", "O124": "H132 0.97, C122 1.45", "H132": "O124 0.97"}, "bader_charges_e": {"O106": -1.49, "H108": 0.68, "O124": -1.21, "H132": 0.67, "sum over the atoms from the gas": 0.06}, "gap_eV": {"r²SCAN+rVV10": 5.32, "HSE06-D3(BJ)": 6.07}, "dipole_e_Å": 0.32}, {"state": "the path's start", "is": "a minimum", "energy_eV": -0.99, "lengths_Å": {"Ga112–O124": 2.11, "H132–O104": 1.73, "H108–C113": 3.18, "O124–H132": 0.99, "O104–H108": 0.97, "Ga112–C113": 1.96}, "other_bonds_since_the_reactants": "O104–Ga112 parted"}, {"state": "the saddle", "is": "a saddle", "energy_eV": 0.12, "lengths_Å": {"Ga112–O124": 1.98, "H132–O104": 1.32, "H108–C113": 1.35, "O124–H132": 1.11, "O104–H108": 1.32, "Ga112–C113": 2.1}, "angles_deg": {"H132–O124–Ga112": 97, "C113–Ga112–O124": 105, "O124–H132–O104": 162, "H108–O104–H132": 86, "O104–H108–C113": 168, "Ga112–C113–H108": 76}, "imaginary_wavenumber_per_cm": 1224, "bonded_neighbours_Å": {"O104": "Si81 1.61", "H108": "C113 1.35", "Ga112": "O98 1.81, O124 1.98, C117 1.94, C113 2.10", "C113": "H115 1.09, H114 1.10, H116 1.10, H108 1.35, Ga112 2.10", "O124": "H132 1.11, C122 1.46, Ga112 1.98", "H132": "O124 1.11"}, "bader_charges_e": {"O104": -1.46, "H108": 0.46, "Ga112": 1.6, "C113": -0.51, "O124": -1.21, "H132": 0.65}, "gap_eV": {"r²SCAN+rVV10": 6.05, "HSE06-D3(BJ)": 6.76}, "dipole_e_Å": 0.7, "other_bonds_since_the_reactants": "O104–Ga112 parted"}, {"state": "the path's end", "is": "a minimum", "energy_eV": -0.94, "lengths_Å": {"Ga112–O124": 1.83, "H132–O104": 0.98, "H108–C113": 1.1, "O124–H132": 1.75, "O104–H108": 2.61, "Ga112–C113": 2.81}, "bonded_neighbours_Å": {"O104": "H132 0.98, Si81 1.61", "H108": "C113 1.10", "Ga112": "O98 1.77, O124 1.83, C117 1.92", "C113": "H115 1.09, H116 1.09, H114 1.09, H108 1.10", "O124": "C122 1.45, Ga112 1.83", "H132": "O104 0.98"}, "bader_charges_e": {"O104": -1.49, "H108": 0.02, "Ga112": 1.63, "C113": -0.08, "O124": -1.19, "H132": 0.67}, "gap_eV": {"r²SCAN+rVV10": 6.13, "HSE06-D3(BJ)": 7.0}, "dipole_e_Å": 0.76, "other_bonds_since_the_reactants": "O104–Ga112 parted"}, {"state": "the surface after the step", "is": "a minimum", "lengths_Å": {"Ga112–O124": 1.85, "H132–O104": 0.99, "O124–H132": 1.76}, "bonded_neighbours_Å": {"O104": "H132 0.99, Si81 1.61", "Ga112": "O98 1.79, O124 1.85, O105 2.14, C117 1.94", "O124": "C122 1.44, Ga112 1.85", "H132": "O104 0.99"}, "bader_charges_e": {"O104": -1.5, "Ga112": 1.7, "O124": -1.21, "H132": 0.68}, "gap_eV": {"r²SCAN+rVV10": 5.67, "HSE06-D3(BJ)": 6.59}, "band_edges_from_the_vacuum_eV": {"r²SCAN+rVV10": {"highest_filled": -6.82, "lowest_empty": -1.14}, "HSE06-D3(BJ)": {"highest_filled": -7.65, "lowest_empty": -1.06}}, "dipole_e_Å": 0.47, "other_bonds_since_the_reactants": "O105–Ga112 formed, and O104–Ga112 parted"}, {"state": "the leaving gas", "is": "a molecule of CH₄", "lengths_Å": {"H108–C113": 1.09}, "bonded_neighbours_Å": {"H108": "C113 1.09", "C113": "H115 1.09, H108 1.09, H116 1.09, H114 1.09"}, "bader_charges_e": {"H108": -0.01, "C113": 0.03}, "homo_lumo_gap_eV": {"r²SCAN+rVV10": 9.68, "HSE06-D3(BJ)": 10.15}}]}, "structures": {"about": "Positions in Å of the reacting groups and the atoms that hold them, with the vacuum along +z. The slab is periodic in its plane, so two bonded atoms may be printed a cell apart. The minima and saddles are r²SCAN+rVV10's.", "the path's start": "Si81 5.06 12.27 12.73; O98 1.16 11.36 13.80; O104 4.85 11.59 14.22; H108 4.81 10.63 14.25; Ga112 1.36 11.23 15.64; C113 2.42 9.66 16.11; H114 1.77 8.87 16.52; H115 3.17 9.88 16.87; H116 2.92 9.24 15.24; C117 -0.08 12.18 16.56; C121 4.18 14.70 15.95; C122 3.25 13.68 16.55; C123 3.88 12.85 17.65; O124 2.77 12.80 15.48; H125 5.08 14.22 15.56; H126 3.70 15.26 15.14; H127 4.49 15.42 16.71; H128 2.33 14.16 16.92; H129 3.17 12.13 18.06; H130 4.75 12.30 17.27; H131 4.22 13.50 18.46; H132 3.55 12.40 15.02", "the saddle": "Si81 5.03 12.32 12.82; O98 1.24 11.34 13.83; O104 4.70 11.82 14.32; H108 3.96 10.85 14.82; Ga112 1.93 11.34 15.50; C113 3.42 9.86 15.55; H114 2.58 9.17 15.38; H115 3.71 9.83 16.60; H116 4.20 9.33 14.98; C117 0.73 11.31 17.02; C121 4.11 15.04 15.98; C122 3.34 13.86 16.52; C123 4.16 13.02 17.48; O124 2.92 13.05 15.38; H125 5.02 14.71 15.47; H126 3.51 15.62 15.27; H127 4.40 15.71 16.80; H128 2.41 14.19 17.00; H129 3.58 12.17 17.87; H130 5.05 12.63 16.99; H131 4.47 13.62 18.34; H132 3.82 12.65 14.86", "the path's end": "Si81 5.08 12.34 12.81; O98 1.10 11.25 13.82; O104 4.82 11.72 14.28; H108 3.17 10.03 15.39; Ga112 1.36 11.59 15.53; C113 2.70 9.15 15.85; H114 1.72 8.94 15.43; H115 2.64 9.26 16.94; H116 3.36 8.32 15.59; C117 0.14 11.24 16.98; C121 3.99 14.70 16.27; C122 3.12 13.54 16.71; C123 3.87 12.55 17.59; O124 2.66 12.88 15.50; H125 4.87 14.34 15.73; H126 3.44 15.39 15.63; H127 4.34 15.26 17.15; H128 2.24 13.92 17.25; H129 3.23 11.72 17.89; H130 4.73 12.15 17.05; H131 4.23 13.05 18.49; H132 4.06 12.16 14.74"}, "run_times": ["search for the lowest product with the learned potential PET-MAD and D3(BJ), 2 runs (125 to 132 atoms): 633 to 756 s each on 16 vCPUs (AMD EPYC).", "first guesses at the step's saddles with the learned potential PET-MAD and D3(BJ), 2 runs (125 to 132 atoms): 324 to 994 s each on 16 vCPUs (AMD EPYC, Intel Xeon).", "relaxations with a learned potential, and not DFT, 3 runs (120 to 132 atoms): 27 to 46 s each on one shared H100.", "checks of the proposed structures with the learned potential PET-MAD and D3(BJ), 3 runs (125 to 132 atoms): 75 to 506 s each on 8 vCPUs (AMD EPYC).", "search for the step's paths with the learned potential PET-MAD and D3(BJ) (132 atoms): 5,941 s on 16 vCPUs (Intel Xeon).", "searches for saddles and their ends with a learned potential, and not DFT, 3 runs (132 atoms): 32 to 283 s each on one shared H100.", "single points of a molecule or a capped cluster in HSE06-D3(BJ), ωB97M-V, r²SCAN+rVV10, in a triple-zeta basis, in PySCF, 3 runs (5 to 23 atoms): 11 to 221 s each on 8 vCPUs (AMD EPYC).", "single points of a molecule or a capped cluster in HSE06-D3(BJ), ωB97M-V, r²SCAN+rVV10, in a triple-zeta basis, in PySCF, 4 runs (30 to 35 atoms): 198 to 382 s each on 16 vCPUs (AMD EPYC, Intel Xeon)."]}